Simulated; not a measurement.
{"formula": "PaHSe", "space_group": "P-6m2", "property": "band gap", "method": {"name": "HSE06, without phonons or spin–orbit coupling", "program": "dft", "known_error": "In our tests HSE06 left no gap in two magnets that are measured to have one of about 1 eV or more."}, "notes": ["The calculation keeps the crystal's symmetry, so it could miss a gap that needs orbitals or charges to order, or atoms to pair.", "The remaining notes are on the crystal's structure and ground state.", "Few compounds of Pa have been made, so a missing competing phase is likelier than usual.", "A partly filled 5f shell has several states in r²SCAN, and a calculation can end in one that is up to 0.1 eV per atom above the lowest, with another gap and another ranking of the magnetic orders. In our tests, r²SCAN's volumes for metals with moments on uranium, plutonium or americium ran from 6% too small to 15% too large.", "The ground state's moments on protactinium are the spins alone, without the orbital moments that spin–orbit coupling brings. The real moments on protactinium, and their order, may be quite different, and in many such metals they vanish.", "DFT can miss strong correlation in the 5f bands of protactinium, so the real states at the Fermi level may be quite different.", "r²SCAN can give a metal moments that are too large, or that the real one lacks, and can choose the wrong order."], "caution": "Some of these results are doubtful; see the notes after them.", "structure": {"cell": {"a": 3.898, "c": 4.043}, "sites": [["Pa", "1a", 0, 0, 0], ["H", "1c", "1/3", "2/3", 0], ["Se", "1f", "2/3", "1/3", 0.5]], "relaxed_in": "r²SCAN", "starting_structure": "a calculated one from the Alexandria database"}, "values": {"band_gap_eV": 0.0}, "ground_state": {"method": "r²SCAN", "program": "dft", "energy_above_hull_meV_per_atom": 0, "band_gap_eV": 0.0, "band_gap_with_spin_orbit_eV": 0.0, "magnetic_order": "antiferromagnetic"}, "notes_on_the_results": {"notes": ["The valence and conduction bands overlap, by at least 0.23 eV.", "HSE06's state is the lower of two that were found with the d or f orbitals filled differently, by 1 meV per atom.", "The remaining notes are on the crystal's structure and ground state.", "Against the structure on which the magnetic orders were first compared, the lowest one's relaxation strains the crystal by up to 2.6%."]}, "run_times": {"this_property": ["HSE06 single point with band energies, 2 runs (6 atoms, 196 k-points, bands at 9 k-points, spin-polarised): 2.8 to 4.4 min each on 16 vCPUs (Intel Xeon).", "PBEsol+U single point, 3 runs (6 atoms, 32 k-points, spin-polarised): 3 to 4 s each on 4 vCPUs (AMD EPYC), summing to 10 s.", "PBEsol+U search for the lowest filling of the orbitals (6 atoms, 32 k-points, spin-polarised, light settings): 18 s on 4 vCPUs (AMD EPYC).", "Together these used 2.0 vCPU-hours."]}}